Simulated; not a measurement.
{"property": "core-level binding energies and their shifts (XPS)", "surface": "TiN(111), with a full layer of NH in the places of the next N", "species": "What this step leaves on the surface.", "step": "First ligand exchange, on TiN(111), with a full layer of NH in the places of the next N: ZrCl₄ binds at N–H and loses Cl as HCl", "equation": "N–H* + ZrCl₄ → N–ZrCl₃* + HCl", "notation": "A star marks what is bound to the surface.", "molecules": ["ZrCl₄, zirconium tetrachloride", "HCl, hydrogen chloride"], "structure_from": "r²SCAN+rVV10 in our DFT code relaxed it, after a search with a learned potential. In that functional the step's energy is -1.15 eV, where a negative one is downhill. That doesn't show that the step occurs, and the product may have lower forms.", "series": ["Core levels after a step on several surfaces: ZrCl₄ binds at X–H and loses Cl as HCl, changing the surface", "Core levels after a step on TiN(111), with a full layer of NH in the places of the next N: MCl₄ binds at N–H and loses Cl as HCl, changing the central atom M", "Core levels after a step on TiN(111), with a full layer of NH in the places of the next N: ZrL₄ binds at N–H and loses L as HL, changing the ligand L"], "slab": "The slab was cut from the bulk crystal, with 7 atomic layers, of which 4 are Ti. The lowest 3 are held at the bulk's places. A held layer of O covers its back. Here its cell has 48 Ti, 48 N, 12 O, 11 H, Zr and 3 Cl in all, on 0.93 nm², which makes 1.08 of the added species per nm². The full, ordered layer is an idealised ending.", "definition": "A binding energy is the energy that takes one electron out of that atom's core shell, with the other electrons relaxed and the nuclei held, as in the main line of an X-ray photoelectron spectrum (XPS). It counts from the Fermi level. For a shift from a gas, the clean face's work function is added. A shift is this line less the other, so that a positive one is a higher binding energy. Its initial-state part is the change in the depth of the shell's Kohn–Sham level without a hole, and its final-state part is the rest, which is negative where the hole is better screened. Satellites, multiplets and vibrations are left out.", "method": "Plane-wave PAW DFT in VASP 6.6.1, in r²SCAN, RPBE and PBEsol, all on that one structure, with a cutoff of 450 eV, real-space projectors, Gaussian smearing of 0.15 eV, a shifted 3×3 mesh, and the Coulomb kernel cut off across the vacuum. The PAW files are Ti_sv, N_GW, O, H, Zr_sv and Cl_GW. Each energy is the difference of two self-consistent total energies, with and without the hole (ΔSCF). The hole is spherical and has no spin, and the rest of the core is frozen. The runs have no spin. The electron goes to the Fermi level. Our own classical correction, for a charge and its mirror image with the calculated dipole, takes out the repulsion of the hole's periodic images. Charges are Bader's, from critic2, and count the hole's own. They're only a rough guide to a shift, since a hole makes its atom's basin swell, and the border between two atoms of one element moves easily. So a species' gain of Bader electrons overstates what the hole draws from the slab, most of all where its atom is bonded to the surface. A bond here is a distance within about 0.4 Å of the sum of two covalent radii.", "scale": "The calculation gives only differences, so each functional is made to match one measured line of each element, which no shift depends on: Zr 3d5/2 at 178.8 eV from the Fermi level in zirconium (as given by the X-Ray Data Booklet); Cl 2p3/2 at 207.39 eV in HCl gas (as given by Beach, 1985); N 1s at 405.52 eV in NH3 gas (as given by Jana and Herbert, 2023); Ti 2p3/2 at 453.8 eV from the Fermi level in titanium (as given by the X-Ray Data Booklet).", "known_errors": "Our lab check was on faces of metals, clean and with atoms or small molecules. r²SCAN missed 19 measured shifts of the substrate's own top atoms by 0.07 eV on average, or 20% of their mean size (RPBE by 0.06 eV and PBEsol by 0.06 eV), and by 0.1 at most, and had the right sign in 15 of the 15 of 0.2 eV or more. It missed 34 binding energies by 0.20 eV on average, or 0.05% (RPBE by 0.26 eV and PBEsol by 0.27 eV), and by 0.7 at most. In a change of those from one species or surface to another it missed by 0.29 eV, or 23% of the changes' mean size. That met our own marks. It had no case like this one, with such a species on this sort of substrate, so these values' errors may be larger. A transition metal's own line in a compound is less sure: r²SCAN missed 6 measured shifts of Ti, Cr, Fe and Co between gases by 0.45 eV on average, or 18% (HSE06 by 0.30 eV). The scale of Zr and Ti is set in a metallic crystal, and carries over to other materials less well. On such scales r²SCAN's binding energies of gases were off from measurements by -0.1 to +0.1 eV for Sn, -1.2 to -0.3 eV for Ti, -1.1 to -0.3 eV for Cr, +0.3 to +0.4 eV for Fe and +0.2 to +0.9 eV for Co (at most 0.3%), and no other element was tested. A distance between such a line and another element's has that error too, and shifts between like compounds should be surer. On the molecules by which we chose the PAW files, r²SCAN's shifts differed on average from those of all-electron PySCF, whose whole core relaxes, by 0.05 eV for Zr (2%; 4 molecules; 0.05 eV in the final-state part alone), 0.09 eV for Cl (3%; 7 molecules; 0.03 eV in the final-state part alone), 0.04 eV for N (1%; 8 molecules; 0.02 eV in the final-state part alone) and 0.09 eV for Ti (3%; 3 molecules; 0.10 eV in the final-state part alone). In tests on Al, Cu or Ru, a line moved by 0.02 eV on average and 0.07 at most with the holes twice as far apart, at the same coverage (6 holes, in PBEsol); by 0.01 eV on average and 0.02 at most with a finer k-mesh (6 holes, in PBEsol); by 0.04 eV on average and 0.14 at most with a cutoff of 600 eV and exact projectors (6 holes, in r²SCAN). At the top of a tall species the holes' distance moved one by 0.11 eV. No thicker slab of a metal was tested. No shift of a surface species from a free molecule was checked against measurements, and such a one also has the error of the face's vacuum level. The lines are for this coverage, and include the field of the species in the other cells. In three PBEsol tests outside metals, a quarter of the coverage moved a line by 0.14 to 0.37 eV, or 14 to 27% of the species' change to the vacuum level. A line also depends on its structure: bonds 0.02 Å shorter moved one molecule's Hf 4f by 0.22 eV.", "substrate": {"about": "Its own lines are of a hole in a supercell of 128 atoms of the bulk crystal, at the slab's calculated lattice. The scales' crystals have lattices of their own, so even a pure metal's line can differ a little from the one that sets its scale.", "binding_energy_eV": {"Ti 2p3/2": {"r²SCAN": 454.73, "RPBE": 454.75, "PBEsol": 454.76}, "N 1s": {"r²SCAN": 397.22, "RPBE": 397.22, "PBEsol": 397.43}}, "clean_face's_work_function_eV": {"r²SCAN": 2.43, "RPBE": 2.39, "PBEsol": 2.54}, "work_function_with_the_species_in_r²SCAN_eV": 5.24}, "lines": [{"line": "Zr 3d5/2", "atom": "Zr1", "which_is": "Zr in Cl3Zr, bonded to 3 Cl, and to 3 N of the surface", "atoms_like_it_with_itself": 1, "bond_lengths_ang": {"Cl": [2.43, 2.43, 2.5], "surface N": [2.11, 2.33, 2.33]}, "height_over_the_clean_face's_outermost_heavy_atom_ang": 1.6, "binding_energy_eV": {"r²SCAN": 181.15, "RPBE": 180.9, "PBEsol": 180.79}, "shifts": [{"from": "free ZrCl4's Zr bonded to 4 Cl", "eV": {"r²SCAN": -5.77, "RPBE": -5.71, "PBEsol": -5.62}, "initial-state_part_in_r²SCAN_eV": -3.14, "final-state_part_in_r²SCAN_eV": -2.63}], "in_r²SCAN": {"bader_charge_without_and_with_the_hole_e": [2.4, 2.2], "species'_gain_of_bader_electrons_with_the_hole": 1.01, "correction_for_the_hole's_images_already_included_eV": 0.0}}, {"line": "Cl 2p3/2", "atom": "Cl2", "which_is": "Cl in Cl3Zr, bonded to Zr", "atoms_like_it_with_itself": 3, "bond_lengths_ang": {"Zr": [2.43]}, "hydrogen_bonds": ["accepted from N, 2.25 Å from the H"], "height_over_the_clean_face's_outermost_heavy_atom_ang": 2.9, "binding_energy_eV": {"r²SCAN": 198.49, "RPBE": 198.43, "PBEsol": 198.47}, "shifts": [{"from": "free ZrCl4's Cl bonded to Zr", "eV": {"r²SCAN": -5.07, "RPBE": -5.07, "PBEsol": -5.0}, "initial-state_part_in_r²SCAN_eV": -3.34, "final-state_part_in_r²SCAN_eV": -1.73}], "in_r²SCAN": {"bader_charge_without_and_with_the_hole_e": [-0.66, 0.02], "species'_gain_of_bader_electrons_with_the_hole": 0.49, "range_of_the_like_atoms'_initial-state_shifts_from_this_one_eV": [-0.31, 0.0], "correction_for_the_hole's_images_already_included_eV": -0.13}}, {"line": "N 1s", "atom": "N3", "which_is": "surface N bonded to H and 3 Ti, and to Zr of the species", "atoms_like_it_with_itself": 2, "bond_lengths_ang": {"H": [1.02], "Ti": [2.07, 2.09, 2.16], "species Zr": [2.33]}, "height_over_the_clean_face's_outermost_heavy_atom_ang": 0.1, "binding_energy_eV": {"r²SCAN": 397.02, "RPBE": 396.97, "PBEsol": 397.13}, "shifts": [{"from": "the substrate's own line", "eV": {"r²SCAN": -0.2, "RPBE": -0.25, "PBEsol": -0.3}, "initial-state_part_in_r²SCAN_eV": -0.72, "final-state_part_in_r²SCAN_eV": 0.52}], "in_r²SCAN": {"bader_charge_without_and_with_the_hole_e": [-1.59, -1.4], "correction_for_the_hole's_images_already_included_eV": -0.01}}, {"line": "N 1s", "atom": "N4", "which_is": "surface N bonded to 3 Ti, and to Zr of the species", "atoms_like_it_with_itself": 1, "bond_lengths_ang": {"Ti": [1.98, 2.03, 2.03], "species Zr": [2.11]}, "height_over_the_clean_face's_outermost_heavy_atom_ang": 0.0, "binding_energy_eV": {"r²SCAN": 396.01, "RPBE": 396.01, "PBEsol": 396.23}, "shifts": [{"from": "the substrate's own line", "eV": {"r²SCAN": -1.21, "RPBE": -1.21, "PBEsol": -1.21}, "initial-state_part_in_r²SCAN_eV": -1.22, "final-state_part_in_r²SCAN_eV": 0.01}], "in_r²SCAN": {"bader_charge_without_and_with_the_hole_e": [-1.55, -1.35], "correction_for_the_hole's_images_already_included_eV": 0.0}}], "agreement_of_the_functionals": {"shifts_whose_sign_they_agree_on": 4, "shifts_whose_sign_they_disagree_on": 0, "their_mean_span": "0.08 eV, or 3% of the shifts' mean size"}, "clean_face's_top_atoms'_binding_energies_in_r²SCAN_eV": ["N bonded to H and 3 Ti, 0.0 Å deep: 396.56", "N bonded to 6 Ti, 2.3 Å deep: 397.12"], "structure": {"about": "In Å, with z along the outward normal. The atoms with lines are numbered, and the rest of the species and the slab's nearest atoms follow.", "cell_ang": [[10.347, 0.0, 0.0], [-5.174, 8.961, 0.0], [0.0, 0.0, 23.0]], "atoms": ["Zr1 0.00 0.00 0.00", "Cl2 2.05 0.10 1.31", "N3 0.72 1.65 -1.48", "N4 0.71 -1.23 -1.57", "Cl -1.14 -1.71 1.31", "Cl -1.07 1.88 1.25", "H 0.93 2.22 -0.66", "Ti 1.56 -2.71 -2.57", "Ti -0.99 -1.30 -2.67", "Ti 1.62 0.21 -2.67", "Ti -1.00 1.73 -2.67", "Ti 1.61 3.20 -2.69", "H -1.82 -2.70 -0.59", "H 3.25 0.22 -0.59", "H -1.78 3.09 -0.58", "N -1.79 0.20 -1.48", "H -2.38 0.30 -0.65", "N -0.14 0.23 -3.89", "N -0.13 -2.77 -3.88", "N 2.46 -1.27 -3.88", "N 2.46 1.71 -3.89", "N -0.14 3.21 -3.89", "N 3.35 0.23 -1.61", "N -1.87 -2.78 -1.61", "N 3.31 3.20 -1.58", "N -1.86 3.21 -1.59", "N 0.72 -4.25 -1.58", "N 3.32 -2.75 -1.57", "N 0.73 4.68 -1.58", "H 3.32 3.20 -0.57"]}, "run_times": ["the ground state of a slab in VASP, in PBEsol and then RPBE and then r²SCAN (123 atoms): 2,834 s on 16 vCPUs (AMD EPYC).", "a core hole of a slab in VASP, in PBEsol and then RPBE and then r²SCAN, 4 runs (123 atoms): 2,004 to 3,385 s each on 16 vCPUs (AMD EPYC, Intel Xeon)."]}